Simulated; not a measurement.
{"formula": "LaBi5O9", "space_group": "Cm", "property": "dielectric response", "method": {"name": "r²SCAN perturbation theory for the field, and r²SCAN+rVV10 finite displacements for the vibrations, at 0 K", "program": "dft", "known_error": "In our tests of r²SCAN on salts of Pb or Bi, without spin–orbit coupling, no electronic permittivity under 10 was compared with a measurement."}, "notes": ["r²SCAN can greatly overstate the polar distortion of a salt of Pb or Bi, and the frequencies and the static permittivity may then be well off.", "The indices and the reflectance, at normal incidence, hold well below the gap and above the vibrations, and the polarisability is by Clausius and Mossotti's relation. A single permittivity is a mean over directions, and the single index and the reflectance follow from the mean electronic permittivity. The principal indices are listed lowest first, and the birefringence is their spread.", "Tensors have x along a and y in the plane of a and b, and a Born tensor is that of the atom at its site's listed position, with a row for each direction of the field. An element's sites are numbered in the structure's order.", "The listed frequencies are harmonic, at Γ and transverse, with each degenerate set given once, and a negative one is imaginary. Stability away from Γ wasn't calculated.", "The remaining notes are on the crystal's structure and ground state.", "The gap in r²SCAN+rVV10 is typically 20 to 30% too narrow, by our tests."], "values": {"static_permittivity": null, "electronic_permittivity": 6.05, "ionic_permittivity": null, "refractive_index": 2.46, "principal_refractive_indices": [2.416, 2.472, 2.491], "birefringence": 0.075, "reflectance_below_the_gap": 0.178, "electronic_polarisability_Å3_per_formula_unit": 36.9, "static_permittivity_tensor": null, "electronic_permittivity_tensor": [[5.84, 0, 0.03], [0, 6.21, 0], [0.03, 0, 6.11]], "born_charges_e": [{"site": "La", "mean": 4.32, "tensor": [[4.72, 0, -0.12], [0, 3.95, 0], [-0.1, 0, 4.3]]}, {"site": "Bi1", "mean": 4.18, "tensor": [[3.61, 0, 0.86], [0, 3.68, 0], [0.93, 0, 5.24]]}, {"site": "Bi2", "mean": 4.0, "tensor": [[3.71, 0, 0.66], [0, 3.68, 0], [0.93, 0, 4.61]]}, {"site": "Bi3", "mean": 4.88, "tensor": [[4.98, 0, 0.25], [0, 5.17, 0], [0.33, 0, 4.5]]}, {"site": "Bi4", "mean": 4.35, "tensor": [[4.0, 0, -0.75], [0, 5.61, 0], [-0.87, 0, 3.46]]}, {"site": "Bi5", "mean": 4.09, "tensor": [[4.44, 0, -0.67], [0, 4.32, 0], [-0.74, 0, 3.51]]}, {"site": "O1", "mean": -2.85, "tensor": [[-3.23, 0, 0.15], [0, -3.15, 0], [-0.02, 0, -2.16]]}, {"site": "O2", "mean": -3.2, "tensor": [[-2.69, 0, 0.26], [0, -3.11, 0], [0.28, 0, -3.79]]}, {"site": "O3", "mean": -3.4, "tensor": [[-2.57, 0, -0.1], [0, -3.76, 0], [-0.1, 0, -3.86]]}, {"site": "O4", "mean": -3.02, "tensor": [[-2.27, 0, 0.29], [0, -3.11, 0], [0.39, 0, -3.67]]}, {"site": "O5", "mean": -2.71, "tensor": [[-3.55, 0, -0.2], [0, -2.18, 0], [-0.43, 0, -2.4]]}, {"site": "O6", "mean": -2.63, "tensor": [[-3.11, 0, -0.49], [0, -1.91, 0], [-0.39, 0, -2.86]]}, {"site": "O7", "mean": -2.65, "tensor": [[-2.36, 0, -0.15], [0, -3.43, 0], [-0.13, 0, -2.16]]}, {"site": "O8", "mean": -2.67, "tensor": [[-1.89, 0, 0.11], [0, -3.36, 0], [-0.02, 0, -2.75]]}, {"site": "O9", "mean": -2.71, "tensor": [[-3.79, 0, -0.1], [0, -2.38, 0], [-0.04, 0, -1.97]]}], "infrared_active_frequencies_cm-1": [-116, 27, 44, 57, 59, 65, 66, 83, 84, 93, 103, 112, 117, 124, 143, 149, 156, 163, 199, 208, 220, 236, 245, 255, 262, 300, 312, 318, 345, 349, 357, 372, 384, 391, 405, 409, 447, 458, 485, 500, 550, 608], "permittivity_that_each_adds": null, "other_optical_frequencies_cm-1": [], "highest_polar_longitudinal_frequency_cm-1": 625}, "structure": {"cell": {"a": 18.381, "b": 3.945, "c": 6.868, "beta": 98.83}, "sites": [["La", "2a", 0, 0, 0], ["Bi", "2a", 0.1603, 0, 0.4191], ["Bi", "2a", 0.3268, 0, 0.0875], ["Bi", "2a", 0.494, 0, 0.5027], ["Bi", "2a", 0.6639, 0, 0.8799], ["Bi", "2a", 0.8231, 0, 0.6035], ["O", "2a", 0.0418, 0, 0.3732], ["O", "2a", 0.133, 0, 0.0575], ["O", "2a", 0.2248, 0, 0.7384], ["O", "2a", 0.3374, 0, 0.4284], ["O", "2a", 0.4417, 0, 0.1295], ["O", "2a", 0.5451, 0, 0.8274], ["O", "2a", 0.6304, 0, 0.541], ["O", "2a", 0.8439, 0, 0.9406], ["O", "2a", 0.9374, 0, 0.6509]], "relaxed_in": "r²SCAN+rVV10", "starting_structure": "a calculated one from the Alexandria database"}, "ground_state": {"method": "r²SCAN+rVV10", "program": "dft", "energy_above_hull_meV_per_atom": 76, "magnetic_order": "none"}, "notes_on_the_results": {"notes": ["Light that passes straight through the layers has indices of 2.468 and 2.491, which differ by 0.023.", "The static permittivity is too unsure to count as a result. A vibration at Γ is imaginary, at 116i cm⁻¹, so in r²SCAN+rVV10 the crystal would distort, unless zero-point motion or heat holds it. The ions' response holds only at a minimum. Moving the atoms along the vibration at 116i cm⁻¹ would lower the space group to P1. From the electrons and the real vibrations alone, the static permittivity would be 114 along b, and from 51.4 to 99.3 in the plane of a and c, with a mean of 88.2. That leaves out a polar vibration that came out imaginary or at zero, so a real crystal's value may be far higher for a field along that vibration's dipole.", "The lowest optical vibration's kinetic energy is 61% O and 38% Bi, and the highest one's 95% O.", "By site, the lowest vibration's kinetic energy is 36% Bi4, 31% O2 and 25% O3."]}, "run_times": {"this_property": ["r²SCAN+rVV10 finite-difference Γ-point phonons with their ground state (15 atoms, 80 k-points): 4.8 min on 16 vCPUs (AMD EPYC).", "r²SCAN DFPT permittivity and Born charges with their ground state (15 atoms, 80 k-points, further k-points of its own for the field's response): 37 s on 16 vCPUs (AMD EPYC).", "Together these used 87 vCPU-minutes."]}}